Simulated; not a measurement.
{"formula": "CaMg3Si3O10", "space_group": "P-1", "property": "electric field gradients and quadrupole couplings", "method": {"name": "r²SCAN", "program": "dft", "known_error": "In our tests on 74 crystals, 83 quadrupole couplings of various elements lay typically 10% from the measured ones, and within 25% four times in five, though small ones can be far off."}, "notes": ["The gradients are for atoms at rest. Vzz is the tensor's principal value of largest size. A coupling is the size of eQVzz/h, for the isotope's tabulated quadrupole moment Q (Stone, IAEA, INDC(NDS)-0833, 2021). A site's number counts its element's sites in the structure's order.", "The remaining notes are on the crystal's structure and ground state.", "The gap in r²SCAN is typically 20 to 30% too narrow, by our tests."], "caution": "Some of these results are doubtful; see the notes after them.", "structure": {"cell": {"a": 8.826, "b": 9.719, "c": 10.284, "alpha": 64.37, "beta": 83.97, "gamma": 65.81}, "sites": [["Ca", "2i", 0.1167, 0.6317, 0.5723], ["Ca", "2i", 0.1315, 0.619, 0.0509], ["Mg", "1a", 0, 0, 0], ["Mg", "1h", 0.5, 0.5, 0.5], ["Mg", "2i", 0.2436, 0.7446, 0.2526], ["Mg", "2i", 0.3326, 0.8471, 0.4595], ["Mg", "2i", 0.347, 0.8339, 0.9499], ["Mg", "2i", 0.4343, 0.9311, 0.1586], ["Mg", "2i", 0.4362, 0.9423, 0.6548], ["Si", "2i", 0.0616, 0.9485, 0.6951], ["Si", "2i", 0.1594, 0.2268, 0.752], ["Si", "2i", 0.1693, 0.2298, 0.2444], ["Si", "2i", 0.2662, 0.3378, 0.4497], ["Si", "2i", 0.279, 0.3344, 0.939], ["Si", "2i", 0.4525, 0.5637, 0.7984], ["O", "2i", 0.0009, 0.2, 0.2987], ["O", "2i", 0.0103, 0.7788, 0.1782], ["O", "2i", 0.1021, 0.8758, 0.3763], ["O", "2i", 0.1169, 0.8749, 0.8671], ["O", "2i", 0.1259, 0.3211, 0.5722], ["O", "2i", 0.141, 0.341, 0.0645], ["O", "2i", 0.1604, 0.3661, 0.3049], ["O", "2i", 0.1792, 0.3684, 0.7951], ["O", "2i", 0.2128, 0.9577, 0.5933], ["O", "2i", 0.2289, 0.9449, 0.0747], ["O", "2i", 0.2761, 0.5082, 0.425], ["O", "2i", 0.3077, 0.5017, 0.9026], ["O", "2i", 0.3307, 0.0655, 0.7856], ["O", "2i", 0.3364, 0.0673, 0.2884], ["O", "2i", 0.3722, 0.6013, 0.1357], ["O", "2i", 0.3769, 0.6165, 0.6371], ["O", "2i", 0.43, 0.1684, 0.4833], ["O", "2i", 0.4366, 0.1635, 0.9916], ["O", "2i", 0.443, 0.7293, 0.339], ["O", "2i", 0.463, 0.7151, 0.819]], "relaxed_in": "r²SCAN", "starting_structure": "a calculated one from the Materials Project"}, "values": {"sites": {"Ca1": {"Vzz_1e21_V_per_m2": -1.13, "asymmetry": 0.99, "isotope": "43Ca", "quadrupole_coupling_size_MHz": 1.12, "highest_NQR_line_MHz": 0.214}, "Ca2": {"Vzz_1e21_V_per_m2": -1.98, "asymmetry": 0.38, "isotope": "43Ca", "quadrupole_coupling_size_MHz": 1.96, "highest_NQR_line_MHz": 0.413}, "Mg1": {"Vzz_1e21_V_per_m2": -2.93, "asymmetry": 0.3, "Vzz_axis": "towards a neighbouring O", "isotope": "25Mg", "quadrupole_coupling_size_MHz": 14.1, "highest_NQR_line_MHz": 4.15}, "Mg2": {"Vzz_1e21_V_per_m2": -3.17, "asymmetry": 0.43, "Vzz_axis": "towards a neighbouring O", "isotope": "25Mg", "quadrupole_coupling_size_MHz": 15.3, "highest_NQR_line_MHz": 4.43}, "Mg3": {"Vzz_1e21_V_per_m2": 1.49, "asymmetry": 0.44, "Vzz_axis": "towards a neighbouring O", "isotope": "25Mg", "quadrupole_coupling_size_MHz": 7.17, "highest_NQR_line_MHz": 2.08}, "Mg4": {"Vzz_1e21_V_per_m2": -2.63, "asymmetry": 0.3, "Vzz_axis": "towards a neighbouring O", "isotope": "25Mg", "quadrupole_coupling_size_MHz": 12.7, "highest_NQR_line_MHz": 3.73}, "Mg5": {"Vzz_1e21_V_per_m2": -2.22, "asymmetry": 0.35, "Vzz_axis": "towards a neighbouring O", "isotope": "25Mg", "quadrupole_coupling_size_MHz": 10.7, "highest_NQR_line_MHz": 3.13}, "Mg6": {"Vzz_1e21_V_per_m2": 1.59, "asymmetry": 0.2, "Vzz_axis": "at 84° to its shortest bond (to O)", "isotope": "25Mg", "quadrupole_coupling_size_MHz": 7.63, "highest_NQR_line_MHz": 2.27}, "Mg7": {"Vzz_1e21_V_per_m2": -0.76, "asymmetry": 0.85, "Vzz_axis": "at 42° to its shortest bond (to O)", "isotope": "25Mg", "quadrupole_coupling_size_MHz": 3.66, "highest_NQR_line_MHz": 0.992}, "Si1": {"Vzz_1e21_V_per_m2": 4.96, "asymmetry": 0.08}, "Si2": {"Vzz_1e21_V_per_m2": -5.41, "asymmetry": 0.37}, "Si3": {"Vzz_1e21_V_per_m2": -3.75, "asymmetry": 0.44}, "Si4": {"Vzz_1e21_V_per_m2": -5.33, "asymmetry": 0.57}, "Si5": {"Vzz_1e21_V_per_m2": -3.94, "asymmetry": 0.61}, "Si6": {"Vzz_1e21_V_per_m2": 4.8, "asymmetry": 0.13}, "O1": {"Vzz_1e21_V_per_m2": 7.9, "asymmetry": 0.57, "isotope": "17O", "quadrupole_coupling_size_MHz": 4.89, "highest_NQR_line_MHz": 1.39}, "O2": {"Vzz_1e21_V_per_m2": 5.88, "asymmetry": 0.27, "isotope": "17O", "quadrupole_coupling_size_MHz": 3.64, "highest_NQR_line_MHz": 1.08}, "O3": {"Vzz_1e21_V_per_m2": 5.92, "asymmetry": 0.29, "isotope": "17O", "quadrupole_coupling_size_MHz": 3.66, "highest_NQR_line_MHz": 1.08}, "O4": {"Vzz_1e21_V_per_m2": 6.3, "asymmetry": 0.03, "isotope": "17O", "quadrupole_coupling_size_MHz": 3.9, "highest_NQR_line_MHz": 1.17}, "O5": {"Vzz_1e21_V_per_m2": 7.52, "asymmetry": 0.58, "isotope": "17O", "quadrupole_coupling_size_MHz": 4.66, "highest_NQR_line_MHz": 1.32}, "O6": {"Vzz_1e21_V_per_m2": 7.6, "asymmetry": 0.31, "isotope": "17O", "quadrupole_coupling_size_MHz": 4.71, "highest_NQR_line_MHz": 1.39}, "O7": {"Vzz_1e21_V_per_m2": 7.76, "asymmetry": 0.27, "isotope": "17O", "quadrupole_coupling_size_MHz": 4.8, "highest_NQR_line_MHz": 1.42}, "O8": {"Vzz_1e21_V_per_m2": 7.34, "asymmetry": 0.61, "isotope": "17O", "quadrupole_coupling_size_MHz": 4.54, "highest_NQR_line_MHz": 1.28}, "O9": {"Vzz_1e21_V_per_m2": 6.57, "asymmetry": 0.57, "isotope": "17O", "quadrupole_coupling_size_MHz": 4.07, "highest_NQR_line_MHz": 1.16}, "O10": {"Vzz_1e21_V_per_m2": 1.8, "asymmetry": 0.7, "isotope": "17O", "quadrupole_coupling_size_MHz": 1.11, "highest_NQR_line_MHz": 0.31}, "O11": {"Vzz_1e21_V_per_m2": 6.06, "asymmetry": 0.31, "isotope": "17O", "quadrupole_coupling_size_MHz": 3.75, "highest_NQR_line_MHz": 1.1}, "O12": {"Vzz_1e21_V_per_m2": 7.59, "asymmetry": 0.72, "isotope": "17O", "quadrupole_coupling_size_MHz": 4.7, "highest_NQR_line_MHz": 1.3}, "O13": {"Vzz_1e21_V_per_m2": 5.92, "asymmetry": 0.56, "isotope": "17O", "quadrupole_coupling_size_MHz": 3.67, "highest_NQR_line_MHz": 1.04}, "O14": {"Vzz_1e21_V_per_m2": 4.62, "asymmetry": 0.18, "isotope": "17O", "quadrupole_coupling_size_MHz": 2.86, "highest_NQR_line_MHz": 0.852}, "O15": {"Vzz_1e21_V_per_m2": 5.83, "asymmetry": 0.26, "isotope": "17O", "quadrupole_coupling_size_MHz": 3.61, "highest_NQR_line_MHz": 1.07}, "O16": {"Vzz_1e21_V_per_m2": 6.44, "asymmetry": 0.04, "isotope": "17O", "quadrupole_coupling_size_MHz": 3.99, "highest_NQR_line_MHz": 1.2}, "O17": {"Vzz_1e21_V_per_m2": 6.2, "asymmetry": 0.51, "isotope": "17O", "quadrupole_coupling_size_MHz": 3.84, "highest_NQR_line_MHz": 1.1}, "O18": {"Vzz_1e21_V_per_m2": 4.3, "asymmetry": 0.3, "isotope": "17O", "quadrupole_coupling_size_MHz": 2.66, "highest_NQR_line_MHz": 0.785}, "O19": {"Vzz_1e21_V_per_m2": 1.84, "asymmetry": 0.34, "isotope": "17O", "quadrupole_coupling_size_MHz": 1.14, "highest_NQR_line_MHz": 0.334}, "O20": {"Vzz_1e21_V_per_m2": 6.19, "asymmetry": 0.58, "isotope": "17O", "quadrupole_coupling_size_MHz": 3.83, "highest_NQR_line_MHz": 1.09}}}, "ground_state": {"method": "r²SCAN", "program": "dft", "energy_above_hull_meV_per_atom": 59, "magnetic_order": "none"}, "notes_on_the_results": {"notes": ["Where the asymmetry is near 1, Vzz's sign and axis say little."]}, "run_times": {"this_property": ["r²SCAN single point with electric field gradients (68 atoms, 64 k-points): 62 s on 16 vCPUs (Intel Xeon)."]}}